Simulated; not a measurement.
{"series": "surface segregation, as the crystal changes (dopant: O; its sublattice: anion sites; face: (110); cover: none)", "what_changes": "the crystal", "about": "These values are gathered from the members' own records, and the series may have further members that aren't given here. A pair of members is compared in the methods that have both. The methods disagree on it if two put it in opposite orders, each by more than any stated margin, and it's otherwise too close to tell if one is within that margin. Signs are counted likewise. A percentage is null where the mean size is within the margin. Agreement between methods doesn't show that they're right.", "quantities": [{"quantity": "the segregation energy from a deep layer to the lowest site in the outermost layer of the atoms that it replaces, with any cover left in place, in eV", "methods_and_checks": ["Plane-wave PAW DFT on slabs in the DFT code, with no zero-point terms. The structures were relaxed with r²SCAN+rVV10, and any other method is a single point on those. This sort of step missed our check against measurements. Against 6 measured segregation enthalpies on Si(001) and Ge(001), r²SCAN+rVV10 was off by 0.29 eV on average (53% of their mean size), and too low in 4. On the same structures the error was 0.30 eV (53%) in HSE06-D3(BJ), 0.26 eV (47%) in rev-vdW-DF2, 0.28 eV (51%) in RPBE. Of 9 differences over 0.3 eV between those cases, r²SCAN+rVV10 had the right sign in 8, and was off by 0.39 eV (72%) on average. The references are all one laboratory's, from growth that may not have reached equilibrium, and no compound was checked. RPBE has no dispersion term, so can put a state that dispersion binds, as it does a large adsorbed molecule, far too high. The methods' agreement is therefore also counted without it. "], "members": [{"member": "AlAs", "note": "Its own record lists a doubt.", "r²SCAN+rVV10": -1.12, "HSE06-D3(BJ)": -1.12, "rev-vdW-DF2": -1.07, "RPBE": -1.08}, {"member": "GaAs", "note": "Its own record lists a doubt.", "r²SCAN+rVV10": -1.15, "HSE06-D3(BJ)": -1.37, "rev-vdW-DF2": -0.94, "RPBE": -0.85}, {"member": "GaP", "note": "Its own record lists a doubt.", "r²SCAN+rVV10": -1.2, "HSE06-D3(BJ)": -1.35, "rev-vdW-DF2": -0.96, "RPBE": -0.97}, {"member": "GaSb", "note": "Its own record lists a doubt.", "r²SCAN+rVV10": -1.21, "HSE06-D3(BJ)": -1.42, "rev-vdW-DF2": -1.1, "RPBE": -1.14}, {"member": "InAs", "note": "On a finer k-mesh, r²SCAN+rVV10 gives -0.6 eV.", "r²SCAN+rVV10": -0.67, "HSE06-D3(BJ)": -0.84, "rev-vdW-DF2": -0.48, "RPBE": -0.51}, {"member": "InP", "r²SCAN+rVV10": -0.75, "HSE06-D3(BJ)": -0.9, "rev-vdW-DF2": -0.59, "RPBE": -0.63}], "agreement": {"margin": 0.03, "all methods but RPBE": {"on_each_member's_sign": {"agree": 6, "disagree": 0}, "on_each_pair's_order": {"agree": 10, "disagree": 2, "too_close_to_tell": 3}}, "all methods": {"on_each_member's_sign": {"agree": 6, "disagree": 0}, "on_each_pair's_order": {"agree": 10, "disagree": 2, "too_close_to_tell": 3}}, "HSE06-D3(BJ) against r²SCAN+rVV10": {"on_each_member's_sign": {"agree": 6, "disagree": 0}, "on_each_pair's_order": {"agree": 12, "disagree": 0, "too_close_to_tell": 3}, "mean_difference": -0.15, "mean_absolute_difference_as_percent_of_the_mean_size": 14.8, "mean_absolute_difference_in_changes_between_members_as_percent_of_their_mean_size": 31.9}, "rev-vdW-DF2 against r²SCAN+rVV10": {"on_each_member's_sign": {"agree": 6, "disagree": 0}, "on_each_pair's_order": {"agree": 10, "disagree": 1, "too_close_to_tell": 4}, "mean_difference": 0.16, "mean_absolute_difference_as_percent_of_the_mean_size": 15.7, "mean_absolute_difference_in_changes_between_members_as_percent_of_their_mean_size": 31.4}, "RPBE against r²SCAN+rVV10": {"on_each_member's_sign": {"agree": 6, "disagree": 0}, "on_each_pair's_order": {"agree": 12, "disagree": 1, "too_close_to_tell": 2}, "mean_difference": 0.153, "mean_absolute_difference_as_percent_of_the_mean_size": 15.1, "mean_absolute_difference_in_changes_between_members_as_percent_of_their_mean_size": 44.6}}}, {"quantity": "the segregation energy from a deep layer to the lowest site in the second outermost layer of the atoms that it replaces, with any cover left in place, in eV", "methods_and_checks": ["Plane-wave PAW DFT on slabs in the DFT code, with no zero-point terms. The structures were relaxed with r²SCAN+rVV10, and any other method is a single point on those. This sort of step missed our check against measurements. Against 6 measured segregation enthalpies on Si(001) and Ge(001), r²SCAN+rVV10 was off by 0.29 eV on average (53% of their mean size), and too low in 4. On the same structures the error was 0.30 eV (53%) in HSE06-D3(BJ), 0.26 eV (47%) in rev-vdW-DF2, 0.28 eV (51%) in RPBE. Of 9 differences over 0.3 eV between those cases, r²SCAN+rVV10 had the right sign in 8, and was off by 0.39 eV (72%) on average. The references are all one laboratory's, from growth that may not have reached equilibrium, and no compound was checked. RPBE has no dispersion term, so can put a state that dispersion binds, as it does a large adsorbed molecule, far too high. The methods' agreement is therefore also counted without it. "], "members": [{"member": "AlAs", "note": "Its own record lists a doubt.", "r²SCAN+rVV10": -0.67, "HSE06-D3(BJ)": -0.69, "rev-vdW-DF2": -0.6, "RPBE": -0.78}, {"member": "GaAs", "note": "Its own record lists a doubt.", "r²SCAN+rVV10": -0.54, "HSE06-D3(BJ)": -0.65, "rev-vdW-DF2": -0.36, "RPBE": -0.29}, {"member": "GaP", "note": "Its own record lists a doubt.", "r²SCAN+rVV10": -0.35, "HSE06-D3(BJ)": -0.39, "rev-vdW-DF2": -0.31, "RPBE": -0.32}, {"member": "GaSb", "note": "Its own record lists a doubt.", "r²SCAN+rVV10": -0.67, "HSE06-D3(BJ)": -0.73, "rev-vdW-DF2": -0.57, "RPBE": -0.63}, {"member": "InAs", "r²SCAN+rVV10": -0.21, "HSE06-D3(BJ)": -0.25, "rev-vdW-DF2": -0.18, "RPBE": -0.19}, {"member": "InP", "r²SCAN+rVV10": -0.21, "HSE06-D3(BJ)": -0.22, "rev-vdW-DF2": -0.19, "RPBE": -0.2}], "agreement": {"margin": 0.03, "all methods but RPBE": {"on_each_member's_sign": {"agree": 6, "disagree": 0}, "on_each_pair's_order": {"agree": 13, "disagree": 0, "too_close_to_tell": 2}}, "all methods": {"on_each_member's_sign": {"agree": 6, "disagree": 0}, "on_each_pair's_order": {"agree": 12, "disagree": 1, "too_close_to_tell": 2}}, "HSE06-D3(BJ) against r²SCAN+rVV10": {"on_each_member's_sign": {"agree": 6, "disagree": 0}, "on_each_pair's_order": {"agree": 13, "disagree": 0, "too_close_to_tell": 2}, "mean_difference": -0.0467, "mean_absolute_difference_as_percent_of_the_mean_size": 10.6, "mean_absolute_difference_in_changes_between_members_as_percent_of_their_mean_size": 16.0}, "rev-vdW-DF2 against r²SCAN+rVV10": {"on_each_member's_sign": {"agree": 6, "disagree": 0}, "on_each_pair's_order": {"agree": 13, "disagree": 0, "too_close_to_tell": 2}, "mean_difference": 0.0733, "mean_absolute_difference_as_percent_of_the_mean_size": 16.6, "mean_absolute_difference_in_changes_between_members_as_percent_of_their_mean_size": 26.9}, "RPBE against r²SCAN+rVV10": {"on_each_member's_sign": {"agree": 6, "disagree": 0}, "on_each_pair's_order": {"agree": 12, "disagree": 0, "too_close_to_tell": 3}, "mean_difference": 0.04, "mean_absolute_difference_as_percent_of_the_mean_size": 17.4, "mean_absolute_difference_in_changes_between_members_as_percent_of_their_mean_size": 49.1}}}]}